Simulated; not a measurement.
{"formula": "BaIr(PO4)2", "space_group": "C2/m", "property": "relaxed structure and formation energy", "method": {"name": "r²SCAN", "program": "Our DFT code, and our DFT code for spin–orbit coupling, in r²SCAN's locally collinear form", "known_error": "On oxides and halides in our tests, it missed measured formation enthalpies by 0.07 eV per atom and volumes by 1% on average. Its competing phases and elements may have used any of our builds. Put on one zero, their energies agreed within 0.13 meV per atom in nine of ten, but about one magnetic run in fifty ended in another state."}, "notes": ["A learned potential took the relaxation's first steps, and DFT finished it. No distortion of lower symmetry was looked for, except any that an order of spins or orbitals brings, so the crystal may be unstable against one.", "The values with spin–orbit coupling rest on a further run, with no atom moved and the spins started along c. All the others leave it out. In our tests on six compounds, our DFT code and VASP differed by 0.01 eV per atom on average in the coupling's effect on the formation energy.", "The hull is built from a list of measured and predicted phases of these elements, in the same method. Most of those were relaxed by a learned potential and then loosely by DFT, which in a few left the potential's cell as it was.", "In our tests the cohesive energies of 22 transition metals missed by 0.4 eV per atom on average, and a compound carries its elements' errors in proportion.", "A label such as O1 counts that element's sites, in the structure's order.", "The formation energy is relative to bcc Ba, fcc Ir, black P (measured enthalpies usually start from red P or else from white P, which lies higher) and O₂ molecules.", "Our list of phases has no other structure of this formula, so none was compared.", "Its gap is called direct or indirect in the zone of the magnetic cell, which is twice as large as the crystal's primitive cell and folds its bands.", "The magnetic orders were compared without spin–orbit coupling, which is strong on Ir, and can change which is lowest.", "r²SCAN can choose the wrong magnetic order, or give one to a crystal that really has none."], "caution": "Some of these results are doubtful; see the notes after them.", "structure": {"cell": {"a": 8.044, "b": 5.218, "c": 7.84, "beta": 95.53}, "sites": [["Ba", "2a", 0, 0, 0], ["Ir", "2c", 0, 0, 0.5], ["P", "4i", 0.3734, 0, 0.7016], ["O", "4i", 0.2428, 0, 0.5449], ["O", "4i", 0.3134, 0, 0.8785], ["O", "8j", 0.0158, 0.2572, 0.3115]], "relaxed_in": "r²SCAN", "before_relaxation": {"source": "a calculated one, made by putting other elements into a structure from the Materials Project or the Crystallography Open Database and relaxing it with the learned potential PET-OMat", "space_group": "C2/m", "cell": {"a": 8.259, "b": 5.273, "c": 7.89, "beta": 94.54}, "sites": [["Ba", "2a", 0, 0, 0], ["Ir", "2c", 0, 0, 0.5], ["P", "4i", 0.3673, 0, 0.7018], ["O", "4i", 0.2386, 0, 0.5487], ["O", "4i", 0.3106, 0, 0.8808], ["O", "8j", 0.0229, 0.2575, 0.3129]]}}, "values": {"formation_energy_eV_per_atom": -2.258, "energy_above_hull_meV_per_atom": 32, "cohesive_energy_eV_per_atom": 5.48, "band_gap_eV": 0.27, "gap_is_direct": false, "least_direct_gap_eV": 0.39, "density_g_per_cm3": 5.27, "volume_Å3_per_atom": 13.65, "magnetic_order": "antiferromagnetic", "kind_of_order_is_decided_in_this_method": false, "net_moment_μB_per_formula_unit": 0.0, "formation_energy_with_spin_orbit_eV_per_atom": -2.275, "band_gap_with_spin_orbit_eV": 0.43, "dimensions_of_bonding": 3, "is_polar": false, "nearest_neighbours_Å": {"P–O": 1.51, "Ir–O": 1.95, "Ba–O": 2.78}, "neighbours": {"Ba": "10 O (6 at 2.78 and 4 at 3.11 Å)", "Ir": "6 O (2 at 1.95 and 4 at 2.01 Å) [IrO₆ octahedron, angles 84 to 96°]", "P": "4 O (1 at 1.51, 1 at 1.54 and 2 at 1.56 Å)", "O1": "1 P at 1.54 Å and 1 Ir at 1.95 Å (P–O–Ir 138°)", "O2": "1 P at 1.51 Å and 3 Ba (1 at 2.78 and 2 at 3.11 Å)", "O3": "1 P at 1.56 Å, 1 Ir at 2.01 Å (P–O–Ir 132°) and 1 Ba at 2.78 Å"}, "shortest_distances_of_other_pairs_Å": {"Ba–Ir": 3.92}, "lowest_mixture_of_other_formulas": [{"formula": "BaP2O6", "space_group": "P2_1/c", "share_of_atoms": 0.75, "formation_energy_eV_per_atom": -2.737, "structure_is_from": "the Materials Project"}, {"formula": "IrO2", "space_group": "P4_2/mnm", "share_of_atoms": 0.25, "formation_energy_eV_per_atom": -0.949, "structure_is_from": "the Materials Project"}], "energy_above_that_mixture_meV_per_atom": 32}, "notes_on_the_results": {"notes": ["The lowest orders lie so close that the rougher and the final runs rank them differently, so the kind of order isn't decided.", "Through its 10 O, Ba shares edges with 6 Ba, 2 Ir and 4 P, and corners with 2 P. Through its 6 O, Ir shares edges with 2 Ba, and corners with 6 P. Through its 4 O, P shares edges with 2 Ba, and corners with 1 Ba and 3 Ir.", "In its magnetic order, a distortion strains the crystal by up to 0.4% and shifts atoms by up to 0.03 Å, which is averaged out in the structure that is given. Before that averaging, Ir has 6 O (2 at 1.95, 2 at 1.99 and 2 at 2.03 Å).", "Without a U, the gap in r²SCAN of a compound with moments on an open d shell can be several times too narrow.", "Spin–orbit coupling takes its largest spin moment from 0.43 to 0.10 μB.", "The two runs' gaps are 0.44 eV with the coupling and 0.28 eV without it, and the gap that is given adds that change to the ground state's own. The spins' common axis was held where it started, and another may be lower in energy.", "With spin–orbit coupling, Ir's spin density can point many ways within each atom, and r²SCAN has no unique form for that. The run with it takes the locally collinear form, which follows the spin's direction at each point. The gap and Ir's spin can depend strongly on that choice, and on the code. The projected form, which is our DFT code's default and takes only the spin along one axis, tends to give narrower gaps, and the multicollinear form wider ones. None is known to be the most accurate. We haven't tested this form's energies or densities of states against another code."]}, "run_times": {"relaxation_and_ground_state": ["The learned potential PET-MAD, first guess at the structure, which DFT may not use (12 atoms): 25 s on 4 vCPUs (Intel Xeon).", "Our DFT code, r²SCAN single point, 2 runs (12 atoms): 13 s (63 k-points, spin-polarised) and 13 s (180 k-points, light settings) on 4 vCPUs (AMD EPYC).", "Our DFT code, r²SCAN single point, 14 runs (spin-polarised): from 9 s (12 atoms, 180 k-points, light settings) to 63 s (24 atoms, 324 k-points) on 16 vCPUs, summing to 4.7 min.", "Our DFT code, r²SCAN relaxation, 3 runs (spin-polarised): from 26 s (24 atoms, 54 k-points, 8 steps) to 75 s (24 atoms, 128 k-points, 8 steps) on 16 vCPUs (AMD EPYC), summing to 2.2 min.", "Our DFT code, r²SCAN single point with band energies, 2 runs (24 atoms, 128 k-points, spin-polarised): 37 s (bands at 67 k-points) and 54 s (bands at 214 k-points) on 16 vCPUs (AMD EPYC).", "Our DFT code, r²SCAN single point with band energies (24 atoms, 45 k-points, bands at 15 k-points, spin-polarised): 54 s on 16 vCPUs (Intel Xeon).", "Our DFT code, r²SCAN+SOC single point with band energies (24 atoms, 45 k-points, bands at 15 k-points, with a search for the band edges over many further k-points): 4.5 min on 16 vCPUs (Intel Xeon).", "Together these used 3.7 vCPU-hours."]}}